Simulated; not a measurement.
{"material": "amorphous SiO₂/largely crystalline HfO₂ with an oxide layer of 50% Hg and 50% Sn", "family": "dipole layers between amorphous silica and largely crystalline hafnia", "design": {"dopant": "Hg", "codopant": "Sn", "share": 50}, "added_cations_1e14_per_cm2": {"Hg": 3.63, "Sn": 3.63}, "method": "Learned potentials made this structure. NEP89 quenched the two films, and PET-MAD relaxed them, and then, with every mass set to 25 u, melted the middle of the stack at 5000 K, held it at 3200 K for 4.5 ps, cooled it to 1400 K in 9 ps and then to 100 K, and relaxed it. r²SCAN at 500 eV (PAW, Γ point, dipole correction) then relaxed it for up to 12 steps, towards 0.12 eV/Å. Atoms tagged 0 stayed where the potentials put them, and those tagged 2 moved as one body. The undoped stacks' and crystalline oxides' values were calculated beforehand in the DFT code, with the same PAW files. A threshold shift is the vacuum step of a blank, which is the same stack with a layer of HfO₂, less this stack's.", "check_against_measurements": "This method missed its check: for six elements, differences between mean shifts were 0.32 V off, where 0.25 was allowed and predicting no change gives 0.44. That supports a large change's direction, and not its size. The other quantities are unchecked. No measured shift was compared for Hg. No measured shift was compared for Sn.", "limits": "There is no silicon channel, gate metal or fixed charge, and the layer was put at the interface by hand. The potentials have no explicit long-range electrostatics. PET-MAD's energies favour large dipoles more than r²SCAN's do, so it probably exaggerates differences between layers. The slab's free faces can set its gap. The melt's height is fixed by an assumed volume for each oxide, which the added thickness mostly repeats.", "note": "This is one small glass. Its step scatters from glass to glass by 0.6 to 1.2 V, depending on the layer, so only the mean of many is a prediction. A state's shares are as the DFT code divides it among the atoms, and another division would give other shares.", "zero_of_the_shifts": "The blank only adds HfO₂ to HfO₂, which should shift nothing, yet its vacuum step lies 0.26 ± 0.05 V from that of the stack with no layer, for an unknown cause. So the zero of these shifts is unsure by about that much, and those from the blank were mostly more negative than the measured ones.", "threshold_shift_of_all_cells_V": {"mean": -0.387, "standard_error": 0.074, "cells": 104, "mean_from_the_stack_with_no_layer": -0.126}, "r2SCAN": {"vacuum_step_hafnia_less_silica_eV": -1.855, "slab_gap_eV": 2.745, "highest_filled_state_shares": {"Si": 0.0, "O": 0.93, "Hf": 0.06, "Hg": 0.0, "Sn": 0.0}, "lowest_empty_state_shares": {"Si": 0.02, "O": 0.54, "Hf": 0.06, "Hg": 0.2, "Sn": 0.19}, "threshold_shift_V": 0.312, "largest_force_left_eV_per_angstrom": 0.098, "dopants": {"Hg": {"effective_coordination_number": 2.04, "oxygen_bond_angstrom": 2.022, "share_of_its_oxygens_on_Si": 0.25, "share_of_its_oxygens_on_Hf": 0.5}, "Sn": {"effective_coordination_number": 5.1, "oxygen_bond_angstrom": 2.046, "share_of_its_oxygens_on_Si": 0.29, "share_of_its_oxygens_on_Hf": 0.62}}, "Si_O_Si_bridges": 44, "oxygens_on_one_Si": 8, "O_O_bonds": 0}, "structure_from_the_learned_potentials": {"cell_angstrom": [10.5, 10.5, 29.0], "elements": "Si O Si Si Si O O O O Si O O Si O O O O O Si O O Si O O Si Si O Si O Si O O O O Si O O Si O Si O O O Si Si O Si Si Si O Si O O O Si O O O O O O O O Si O O O O O Si O O Hf O Hf O O O O O O Hf O O O Hf Hf O Hf O O Hf Hf Hf O O Hf O Hf O O Hf Hf Hf O Hf O O O Hf O O Hf Hf Hf O O O O O O Hf O O Hf O O O O O O O O O O Hf O O Hf Hf O O O O O Hg O Sn O O O O Sn O Sn Sn Hg O O Hg O O Hg O", "tags": "00001001110001000001110011011001110110111000011011000011100110111100100022121212221221212222211121112112212222112212212112211122222111111211111111111111111111111111", "positions_angstrom": [[8.664, 9.329, 6.156], [10.185, 8.838, 6.095], [7.684, 6.596, 6.009], [7.259, 2.282, 8.435], [7.96, 8.753, 11.426], [2.057, 10.131, 6.077], [5.978, 1.662, 7.641], [2.544, 5.369, 11.482], [4.153, 7.329, 12.013], [2.656, 2.31, 9.071], [9.453, 3.037, 5.162], [3.985, 9.291, 7.552], [4.941, 5.082, 6.182], [7.143, 2.348, 12.169], [10.035, 4.465, 7.411], [1.264, 8.725, 8.14], [8.048, 9.364, 7.676], [1.68, 3.224, 8.208], [7.469, 8.053, 8.475], [5.006, 9.765, 12.842], [3.288, 7.549, 9.266], [1.559, 9.622, 12.388], [6.226, 5.941, 5.666], [8.746, 0.332, 5.545], [5.146, 4.331, 9.123], [4.13, 5.723, 11.667], [8.416, 2.32, 7.319], [8.058, 1.438, 11.207], [4.019, 3.162, 9.402], [5.539, 1.998, 6.095], [4.389, 0.881, 5.825], [10.446, 5.576, 12.228], [0.861, 7.117, 10.272], [9.557, 2.081, 11.085], [3.386, 0.126, 6.866], [1.804, 1.839, 10.388], [0.521, 4.685, 9.883], [2.026, 5.938, 6.029], [8.013, 10.364, 11.672], [5.078, 8.646, 11.716], [6.66, 3.704, 9.014], [6.88, 1.986, 5.172], [7.811, 8.13, 5.407], [4.512, 8.522, 8.853], [0.859, 4.606, 8.325], [8.989, 8.089, 12.432], [0.597, 1.804, 11.517], [1.22, 8.806, 6.519], [0.998, 5.699, 11.051], [5.013, 5.383, 10.345], [9.922, 4.499, 5.782], [8.8, 5.603, 5.387], [1.813, 5.718, 7.63], [5.887, 7.891, 8.334], [9.873, 8.282, 13.773], [0.963, 2.863, 12.686], [6.571, 8.037, 11.84], [4.932, 5.23, 7.785], [3.539, 5.602, 5.564], [2.074, 9.249, 10.859], [0.48, 0.292, 12.1], [0.9, 5.006, 5.266], [4.888, 9.307, 10.234], [1.827, 8.207, 9.601], [8.166, 8.234, 9.912], [1.055, 9.868, 17.468], [4.967, 3.49, 5.871], [1.839, 7.519, 5.776], [4.807, 4.876, 12.869], [8.409, 1.913, 5.748], [7.998, 6.759, 7.623], [3.024, 1.074, 8.11], [6.313, 5.208, 22.312], [7.424, 3.458, 22.022], [4.322, 0.911, 18.052], [10.146, 10.455, 21.824], [6.369, 10.427, 18.173], [7.755, 1.708, 23.836], [2.565, 10.249, 13.492], [4.946, 1.705, 23.788], [10.145, 3.45, 21.82], [3.648, 10.455, 23.411], [10.354, 3.503, 18.318], [2.176, 10.454, 22.019], [7.426, 10.46, 22.022], [2.215, 8.298, 17.485], [1.061, 1.705, 22.301], [6.19, 5.34, 20.171], [1.063, 8.705, 22.304], [2.504, 8.706, 23.834], [2.504, 1.708, 23.827], [8.901, 3.455, 23.409], [1.063, 5.204, 22.302], [0.819, 0.205, 19.19], [9.372, 0.819, 19.057], [3.205, 8.166, 15.809], [6.314, 8.709, 22.31], [5.332, 2.804, 17.629], [10.324, 5.103, 17.04], [0.818, 2.047, 20.214], [4.897, 10.458, 21.828], [5.717, 3.27, 19.594], [7.041, 3.572, 16.624], [8.9, 10.457, 23.411], [7.757, 5.206, 23.838], [4.175, 6.332, 19.838], [10.198, 1.706, 23.78], [4.947, 5.206, 23.787], [2.175, 6.955, 22.02], [6.31, 1.708, 22.311], [7.379, 7.95, 17.5], [5.206, 6.98, 18.323], [3.649, 6.954, 23.412], [3.646, 3.455, 23.411], [0.159, 7.033, 19.627], [10.144, 6.954, 21.82], [4.947, 8.705, 23.784], [3.799, 4.368, 19.467], [2.504, 5.205, 23.833], [2.531, 7.093, 19.126], [3.783, 9.438, 18.273], [8.903, 6.955, 23.412], [7.757, 8.711, 23.838], [9.083, 5.888, 19.079], [7.648, 10.199, 19.69], [5.798, 8.336, 15.186], [4.896, 6.955, 21.827], [10.199, 5.203, 23.777], [4.896, 3.455, 21.829], [2.176, 3.457, 22.016], [10.199, 8.7, 23.78], [9.62, 6.949, 14.666], [7.628, 3.496, 18.602], [6.437, 8.628, 20.226], [4.735, 1.61, 19.84], [7.437, 7.049, 19.217], [1.049, 5.16, 20.18], [7.425, 6.959, 22.027], [5.593, 8.73, 17.201], [9.172, 2.752, 19.792], [0.504, 6.973, 17.582], [0.994, 8.922, 20.124], [7.306, 1.732, 20.294], [1.982, 4.513, 17.295], [9.49, 9.554, 14.681], [2.827, 2.616, 13.371], [4.639, 2.261, 14.084], [4.087, 9.525, 14.565], [2.411, 1.626, 18.352], [5.646, 4.574, 15.529], [8.911, 8.472, 19.653], [8.447, 4.916, 16.358], [1.901, 3.532, 19.109], [7.614, 4.943, 13.546], [6.119, 3.438, 13.508], [9.604, 5.114, 13.895], [8.365, 0.646, 14.76], [0.884, 8.36, 13.162], [4.757, 0.048, 16.121], [3.738, 4.55, 16.298], [0.318, 4.407, 15.219], [7.365, 2.368, 15.061], [6.691, 6.69, 14.387], [7.569, 1.345, 9.676]]}, "structure_after_r2SCAN": {"cell_angstrom": [10.5, 10.5, 29.0], "elements": "Si O Si Si Si O O O O Si O O Si O O O O O Si O O Si O O Si Si O Si O Si O O O O Si O O Si O Si O O O Si Si O Si Si Si O Si O O O Si O O O O O O O O Si O O O O O Si O O Hf O Hf O O O O O O Hf O O O Hf Hf O Hf O O Hf Hf Hf O O Hf O Hf O O Hf Hf Hf O Hf O O O Hf O O Hf Hf Hf O O O O O O Hf O O Hf O O O O O O O O O O Hf O O Hf Hf O O O O O Hg O Sn O O O O Sn O Sn Sn Hg O O Hg O O Hg O", "tags": "00001001110001000001110011011001110110111000011011000011100110111100100022121212221221212222211121112112212222112212212112211122222111111211111111111111111111111111", "positions_angstrom": [[8.664, 9.329, 6.156], [10.185, 8.838, 6.095], [7.684, 6.596, 6.009], [7.259, 2.282, 8.435], [8.058, 8.734, 11.387], [2.057, 10.131, 6.077], [5.978, 1.662, 7.641], [2.611, 5.413, 11.511], [4.237, 7.384, 12.017], [2.667, 2.318, 9.068], [9.453, 3.037, 5.162], [3.985, 9.291, 7.552], [4.941, 5.082, 6.182], [7.122, 2.321, 12.061], [10.035, 4.465, 7.411], [1.264, 8.725, 8.14], [8.048, 9.364, 7.676], [1.68, 3.224, 8.208], [7.469, 8.053, 8.475], [5.215, 9.83, 12.746], [3.301, 7.548, 9.276], [1.691, 9.594, 12.391], [6.226, 5.941, 5.666], [8.746, 0.332, 5.545], [5.153, 4.338, 9.122], [4.199, 5.768, 11.674], [8.416, 2.32, 7.319], [8.099, 1.411, 11.17], [4.025, 3.174, 9.403], [5.539, 1.998, 6.095], [4.389, 0.881, 5.825], [10.503, 5.574, 12.231], [0.897, 7.132, 10.296], [9.614, 2.014, 11.118], [3.386, 0.126, 6.866], [1.843, 1.848, 10.404], [0.578, 4.703, 9.891], [2.026, 5.938, 6.029], [8.072, 10.342, 11.65], [5.197, 8.663, 11.662], [6.66, 3.693, 9.028], [6.88, 1.986, 5.172], [7.811, 8.13, 5.407], [4.512, 8.522, 8.853], [0.859, 4.606, 8.325], [9.109, 8.092, 12.378], [0.662, 1.784, 11.548], [1.22, 8.806, 6.519], [1.056, 5.711, 11.064], [5.041, 5.406, 10.334], [9.922, 4.499, 5.782], [8.8, 5.603, 5.387], [1.813, 5.718, 7.63], [5.887, 7.891, 8.334], [10.015, 8.193, 13.714], [0.989, 2.882, 12.699], [6.667, 7.998, 11.768], [4.932, 5.23, 7.785], [3.539, 5.602, 5.564], [2.107, 9.288, 10.82], [0.626, 0.302, 12.211], [0.9, 5.006, 5.266], [4.932, 9.327, 10.205], [1.84, 8.216, 9.595], [8.241, 8.225, 9.874], [1.544, 9.685, 17.28], [4.967, 3.49, 5.871], [1.839, 7.519, 5.776], [4.939, 4.946, 12.862], [8.409, 1.913, 5.748], [7.998, 6.759, 7.623], [3.024, 1.074, 8.11], [6.857, 4.986, 22.111], [7.969, 3.236, 21.82], [4.736, 0.73, 17.872], [10.69, 10.234, 21.623], [6.817, 10.244, 17.955], [8.299, 1.487, 23.634], [2.765, 10.121, 13.481], [5.49, 1.484, 23.586], [10.689, 3.229, 21.619], [4.193, 10.233, 23.21], [10.811, 3.267, 18.158], [2.72, 10.233, 21.818], [7.97, 10.238, 21.821], [2.696, 8.109, 17.362], [1.605, 1.483, 22.1], [6.705, 5.124, 19.963], [1.607, 8.483, 22.102], [3.048, 8.484, 23.632], [3.048, 1.486, 23.626], [9.445, 3.233, 23.208], [1.607, 4.982, 22.101], [1.273, -0.003, 18.997], [9.824, 0.604, 18.877], [3.712, 7.97, 15.698], [6.858, 8.488, 22.109], [5.756, 2.609, 17.454], [10.859, 4.921, 16.91], [1.317, 1.813, 20.032], [5.441, 10.236, 21.626], [6.156, 3.05, 19.408], [7.431, 3.411, 16.438], [9.444, 10.236, 23.209], [8.301, 4.984, 23.637], [4.69, 6.135, 19.655], [10.742, 1.484, 23.579], [5.491, 4.985, 23.585], [2.719, 6.733, 21.819], [6.854, 1.487, 22.11], [7.833, 7.781, 17.274], [5.72, 6.773, 18.13], [4.193, 6.732, 23.211], [4.191, 3.233, 23.21], [0.592, 6.851, 19.445], [10.688, 6.732, 21.619], [5.491, 8.483, 23.582], [4.263, 4.174, 19.303], [3.048, 4.983, 23.631], [3.064, 6.872, 18.952], [4.274, 9.24, 18.124], [9.447, 6.734, 23.21], [8.301, 8.49, 23.636], [9.562, 5.691, 18.75], [8.091, 9.999, 19.46], [6.213, 8.336, 14.961], [5.44, 6.734, 21.626], [10.743, 4.982, 23.576], [5.44, 3.234, 21.627], [2.72, 3.235, 21.814], [10.743, 8.479, 23.578], [9.717, 6.872, 14.596], [8.094, 3.277, 18.39], [6.931, 8.414, 20.018], [5.134, 1.427, 19.668], [7.901, 6.841, 18.964], [1.516, 4.951, 19.978], [7.969, 6.737, 21.826], [6.032, 8.554, 16.988], [9.624, 2.534, 19.582], [1.024, 6.788, 17.419], [1.507, 8.7, 19.892], [7.73, 1.503, 20.078], [2.405, 4.283, 17.161], [9.672, 9.457, 14.651], [2.869, 2.723, 13.39], [4.701, 2.427, 14.11], [4.368, 9.44, 14.457], [2.838, 1.439, 18.142], [6.062, 4.523, 15.452], [9.394, 8.233, 19.451], [9.018, 4.543, 16.011], [2.367, 3.319, 18.958], [7.846, 4.842, 13.414], [6.251, 3.471, 13.43], [9.834, 4.989, 13.951], [8.506, 0.506, 14.598], [1.024, 8.298, 13.116], [5.104, -0.031, 15.955], [4.143, 4.403, 16.154], [0.895, 4.536, 15.033], [7.53, 2.228, 14.868], [7.01, 6.648, 14.169], [7.634, 1.32, 9.638]]}, "run_times": ["melt and quench of 2 cells with the learned potential PET-MAD, 64 runs (164 atoms): 2,399 to 5,592 s each on 4 vCPUs (AMD EPYC, Intel Xeon).", "r²SCAN relaxation, 123 runs (164 atoms): 128 to 1,615 s each on 16 vCPUs (AMD EPYC, Intel Xeon).", "HSE06 single point, 4 runs (164 atoms): 412 to 1,012 s each on 16 vCPUs (AMD EPYC, Intel Xeon)."]}